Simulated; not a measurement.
{"formula": "CsCo2As2", "space_group": "I4/mmm", "property": "plasma frequency and Fermi velocity", "method": {"name": "r²SCAN", "program": "The DFT code and BoltzTraP2 26.3.1", "known_error": "In our tests on 28 metals, its plasma frequencies missed the measured ones by 13% in the median and were mostly too high, most of all in the magnets Fe and FeSn, at 1.7 and 2.6 times the measured."}, "notes": ["BoltzTraP2 interpolated the bands from 456 irreducible k-points. The sums over the Fermi surface are at 300 K, without spin–orbit coupling. The plasma frequency is Drude's, unscreened. All electrons are taken to have one mean free path λ, which isn't calculated. Correlations that make electrons heavier are left out."], "structure": {"cell": {"a": 3.778, "c": 15.041}, "sites": [["Cs", "2a", 0, 0, 0], ["Co", "4d", 0, 0.5, 0.25], ["As", "4e", 0, 0, 0.336]], "relaxed_in": "r²SCAN", "starting_structure": "a calculated one from the Materials Project"}, "values": {"plasma_frequency_eV": 3.02, "rms_fermi_velocity_1e5_m_per_s": 4.68, "resistivity_times_mean_free_path_1e-16_ohm_m2": 25.9, "lowest_plasma_frequency_eV": 1.17, "highest_plasma_frequency_eV": 3.61, "resistivity_times_mean_free_path_along_best_axis_1e-16_ohm_m2": 18.2, "resistivity_times_mean_free_path_along_worst_axis_1e-16_ohm_m2": 176}, "ground_state": {"method": "r²SCAN", "program": "dft", "energy_above_hull_meV_per_atom": 0, "magnetic_order": "none"}, "notes_on_the_results": {"notes": ["The plasma frequency is 3.61 eV in the ab plane and 1.17 along c, with a root mean square of 3.02. On their own k-mesh, these sums have 0.34 states per eV and atom at the Fermi level.", "The resistivity times λ is 18.2 × 10⁻¹⁶ Ω m² in the ab plane and 176 along c, with a harmonic mean of 25.9."]}, "run_times": {"this_property": ["r²SCAN single point with band energies, 4 runs (5 atoms, 512 k-points): from 15 s (bands at 72 k-points) to 39 s (bands at 320 k-points) on 4 vCPUs (Intel Xeon), summing to 1.9 min.", "r²SCAN single point with band energies (5 atoms, 512 k-points, bands at 456 k-points): 13 s on 16 vCPUs (Intel Xeon).", "BoltzTraP2, band interpolation and Boltzmann transport, 3 runs (5 atoms, 6 bands): from 4 s (72 irreducible k-points) to 5 s (456 irreducible k-points) on 4 vCPUs (Intel Xeon), summing to 13 s.", "Together these used 12 vCPU-minutes."]}}